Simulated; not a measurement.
{"formula": "KAg2IrBr8", "space_group": "P-1", "property": "orbital make-up of the electronic states", "method": {"name": "r²SCAN+rVV10, with Löwdin's projections of the states", "program": "our DFT code", "known_error": "In our tests on 61 crystals, our DFT code and VASP agreed within 0.05 eV on a centre and 1 point on a share nine times in ten, but another choice of orbitals often changes a share by 10 to 60% of itself, and typically moves a centre by 0.1 eV, or by 0.3 for an early metal's d and 0.7 for a metal's p."}, "notes": ["Our DFT code projects the states on free atoms' orbitals, made orthogonal by Löwdin's method, and our own script averages over energy, so counts and shares are approximate.", "A shell's centre is the mean energy of the middle 80% of its filled states, over all its element's atoms, and its marks are the means around their 10% and 90% points. Its count includes its share of the bonds, so a formally empty shell has one too.", "Energies are from the Fermi level, and states are counted down to −12 eV, or −17 for K 3p and Br 4p. A shell may have gaps between its marks, so its centre is a mean and needn't be a level. Weight in a distant band can pull a mark far out, and the centre too.", "Densities of states are of both spins, and are converged to about 5%, except beside narrow peaks and in dips. Those at the Fermi level are averaged over about 0.1 eV, so beside a steep edge they take in its tail.", "The empty d shell of K isn't projected on, though those of Ca, Sr and Ba are. So the other atoms' figures take in part of that weight, and can read up to about a fifth higher than they would beside one of those three.", "The rest of the states lies in shells that aren't named, such as most elements' outer s, or in no orbital, as between the atoms. Most metals' empty p shells aren't projected on, so their neighbours' counts and shares take in part of that weight.", "These states are calculated without spin–orbit coupling, which would split Br 4p and Ir 5d."], "caution": "The crystal's structure or ground state is in some doubt; see the notes after the results.", "values": {"filled_shells": {"K 3p": {"electrons_per_atom": 6.0, "centre_eV": -12.44, "lower_mark_eV": -12.5, "upper_mark_eV": -12.4}, "Ag 4d": {"electrons_per_atom": 9.7, "centre_eV": -3.24, "lower_mark_eV": -4.5, "upper_mark_eV": -1.5}, "Ir 5d": {"electrons_per_atom": 7.5, "centre_eV": -2.5, "lower_mark_eV": -4.9, "upper_mark_eV": -0.3}, "Br 4p": {"electrons_per_atom": 5.3, "centre_eV": -2.5, "lower_mark_eV": -4.8, "upper_mark_eV": -0.6}}, "states_at_the_fermi_level_per_eV_per_atom": 0.45, "mean_states_per_eV_per_atom_in_ranges_from_the_fermi_level": {"−1.5 to 0 eV": 1.05, "−0.3 to 0 eV": 0.73, "0 to 0.3 eV": 0.51, "0 to 1.5 eV": 0.11}, "shares_at_the_fermi_level_percent": {"Br 4p": 65, "Ag 4d": 20, "Ir 5d": 14, "the rest": 2}, "states_at_the_fermi_level_per_eV_per_atom_of_its_element": {"Ag 4d": 0.53, "Ir 5d": 0.73, "Br 4p": 0.44}}, "structure": {"cell": {"a": 6.176, "b": 6.657, "c": 8.67, "alpha": 90.28, "beta": 96.38, "gamma": 109.62}, "sites": [["K", "1a", 0, 0, 0], ["Ag", "2i", 0.0092, 0.4799, 0.7533], ["Ir", "1b", 0, 0, 0.5], ["Br", "2i", 0.2327, 0.2524, 0.3229], ["Br", "2i", 0.2425, 0.7718, 0.4843], ["Br", "2i", 0.2648, 0.2248, 0.7213], ["Br", "2i", 0.2949, 0.6901, -0.0152]], "relaxed_in": "r²SCAN+rVV10", "starting_structure": "a calculated one from the Alexandria database"}, "ground_state": {"method": "r²SCAN+rVV10", "program": "our DFT code", "energy_above_hull_meV_per_atom": 38, "magnetic_order": "none"}, "notes_on_the_results": {"notes": ["Within 1.5 eV of the Fermi level the density of states, per eV and atom and averaged over about 0.1 eV, is highest (1.38) at −1.00 eV. Within 1.5 eV of the Fermi level it is lowest (0.000) at +1.30 eV.", "The remaining notes are on the crystal's structure and ground state.", "In our runs, under 1% of the halogen-rich crystals that began from a measured structure were metals without moments. So the real crystal may distort, split its valences or take moments, and have a gap, though HSE06 seldom opened one in such a metal's own structure."]}, "run_times": {"this_property": ["Our DFT code, r²SCAN+rVV10 single point with density of states (12 atoms, 144 k-points, 1,056-point k-mesh for the density of states): 2.2 min on 16 vCPUs (Intel Xeon)."]}}